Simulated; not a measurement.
{"material": "amorphous SiO₂/largely crystalline HfO₂ with an oxide layer of 50% In and 50% Mo", "family": "dipole layers between amorphous silica and largely crystalline hafnia", "design": {"dopant": "Mo", "codopant": "In", "share": 50}, "added_cations_1e14_per_cm2": {"In": 3.63, "Mo": 3.63}, "method": "Learned potentials made this structure. NEP89 quenched the two films, and PET-MAD relaxed them, and then, with every mass set to 25 u, melted the middle of the stack at 5000 K, held it at 3200 K for 4.5 ps, cooled it to 1400 K in 9 ps and then to 100 K, and relaxed it. r²SCAN at 500 eV (PAW, Γ point, dipole correction) then relaxed it for up to 12 steps, towards 0.12 eV/Å. Atoms tagged 0 stayed where the potentials put them, and those tagged 2 moved as one body. The undoped stacks' and crystalline oxides' values were calculated beforehand in the DFT code, with the same PAW files. A threshold shift is the vacuum step of a blank, which is the same stack with a layer of HfO₂, less this stack's.", "check_against_measurements": "This method missed its check: for six elements, differences between mean shifts were 0.32 V off, where 0.25 was allowed and predicting no change gives 0.44. That supports a large change's direction, and not its size. The other quantities are unchecked. No measured shift was compared for In. No measured shift was compared for Mo.", "limits": "There is no silicon channel, gate metal or fixed charge, and the layer was put at the interface by hand. The potentials have no explicit long-range electrostatics. PET-MAD's energies favour large dipoles more than r²SCAN's do, so it probably exaggerates differences between layers. The slab's free faces can set its gap. The melt's height is fixed by an assumed volume for each oxide, which the added thickness mostly repeats.", "note": "This is one small glass. Its step scatters from glass to glass by 0.6 to 1.2 V, depending on the layer, so only the mean of many is a prediction. A state's shares are as the DFT code divides it among the atoms, and another division would give other shares.", "zero_of_the_shifts": "The blank only adds HfO₂ to HfO₂, which should shift nothing, yet its vacuum step lies 0.26 ± 0.05 V from that of the stack with no layer, for an unknown cause. So the zero of these shifts is unsure by about that much, and those from the blank were mostly more negative than the measured ones. This layer's mean shift is negative from the blank and positive from the stack with no layer, so the calculation doesn't show which way it moves a threshold.", "threshold_shift_of_all_cells_V": {"mean": -0.236, "standard_error": 0.079, "cells": 126, "mean_from_the_stack_with_no_layer": 0.022}, "r2SCAN": {"vacuum_step_hafnia_less_silica_eV": -1.758, "slab_gap_eV": 2.539, "highest_filled_state_shares": {"O": 0.96, "Si": 0.03, "Hf": 0.0, "In": 0.01, "Mo": 0.0}, "lowest_empty_state_shares": {"O": 0.38, "Si": 0.0, "Hf": 0.04, "In": 0.01, "Mo": 0.57}, "threshold_shift_V": 0.213, "largest_force_left_eV_per_angstrom": 0.096, "dopants": {"In": {"effective_coordination_number": 4.36, "oxygen_bond_angstrom": 2.094, "share_of_its_oxygens_on_Si": 0.29, "share_of_its_oxygens_on_Hf": 0.29}, "Mo": {"effective_coordination_number": 3.94, "oxygen_bond_angstrom": 1.779, "share_of_its_oxygens_on_Si": 0.06, "share_of_its_oxygens_on_Hf": 0.41}}, "Si_O_Si_bridges": 44, "oxygens_on_one_Si": 8, "O_O_bonds": 0}, "structure_from_the_learned_potentials": {"cell_angstrom": [10.5, 10.5, 30.0], "elements": "O Si Si Si O O O Si O O O O O O O Si O O Si Si O O Si O O Si O O Si O Si O Si O Si O O O Si O O O O O Si Si O O O Si O O O O Si O O Si O O O O O Si O Si O Si Si Si O O O O O Hf O Hf O O Hf Hf Hf Hf Hf O O O Hf O O O O Hf O Hf O O O O O O O O O O O O O Hf O Hf Hf O Hf Hf O O O O Hf Hf O O O Hf O O Hf O Hf Hf Hf O O O Hf O O O O Hf O O O O O O In O O O Mo O O O In In O In Mo O O O O Mo O O Mo O", "tags": "11101010011010101100010010001110100001111110111101101010100001010011101011112111111121212122222122121222122212212221111121112221112222112212212111111111111111111111111111", "positions_angstrom": [[8.786, 4.828, 16.173], [6.644, 9.499, 10.449], [1.821, 7.51, 11.888], [6.634, 8.382, 7.484], [6.296, 3.129, 15.965], [3.826, 2.789, 8.799], [8.087, 9.997, 10.965], [9.465, 2.589, 8.252], [0.504, 2.255, 7.788], [9.49, 5.101, 13.182], [1.105, 7.802, 10.444], [0.215, 10.23, 7.745], [6.11, 8.271, 11.322], [9.564, 5.928, 6.064], [5.524, 0.133, 10.661], [0.152, 10.073, 6.11], [0.746, 3.264, 11.547], [5.554, 3.469, 10.733], [8.408, 1.641, 5.815], [4.251, 2.934, 7.259], [5.741, 6.997, 7.486], [4.949, 0.492, 13.43], [5.97, 5.375, 7.407], [7.142, 5.053, 6.343], [7.542, 4.978, 11.349], [5.689, 0.572, 6.077], [8.088, 7.968, 6.941], [10.138, 7.206, 8.375], [0.027, 1.97, 10.881], [1.628, 5.876, 12.178], [6.214, 4.887, 10.445], [8.391, 1.663, 7.45], [4.033, 3.033, 10.393], [6.766, 9.087, 8.926], [2.854, 0.858, 6.123], [1.548, 0.157, 5.45], [4.211, 0.313, 5.407], [1.089, 1.047, 9.995], [0.003, 6.771, 9.877], [7.711, 6.912, 13.236], [5.147, 6.014, 10.884], [8.445, 10.06, 13.591], [2.983, 4.203, 10.725], [4.683, 4.481, 6.96], [8.502, 5.971, 12.168], [4.893, 7.337, 11.789], [5.095, 7.172, 13.378], [9.353, 2.411, 9.84], [3.076, 2.492, 6.198], [5.395, 4.468, 15.842], [0.64, 5.266, 9.861], [6.43, 4.784, 8.842], [9.306, 6.792, 11.021], [9.149, 4.119, 7.855], [6.425, 6.987, 14.27], [2.651, 0.53, 7.733], [3.386, 7.85, 11.61], [9.586, 7.378, 6.841], [9.504, 0.503, 5.416], [8.792, 3.213, 5.416], [6.974, 1.133, 5.226], [3.993, 1.858, 11.502], [6.045, 9.573, 6.571], [5.37, 1.056, 11.994], [5.433, 1.809, 7.113], [8.686, 4.574, 6.361], [9.762, 1.183, 12.06], [8.291, 0.473, 12.27], [1.494, 4.643, 11.108], [1.196, 0.878, 8.367], [6.191, 5.503, 14.907], [10.424, 8.464, 5.944], [6.563, 2.398, 19.054], [1.502, 7.39, 17.439], [1.407, 7.848, 21.097], [6.541, 9.022, 20.601], [10.191, 1.237, 22.959], [4.95, 6.42, 18.905], [5.236, 0.407, 16.499], [7.275, 4.918, 18.836], [3.182, 3.97, 20.586], [10.244, 9.131, 20.699], [1.631, 1.356, 19.297], [6.786, 3.772, 20.612], [6.691, 5.016, 24.347], [3.177, 6.334, 15.542], [4.942, 8.968, 24.712], [4.961, 5.052, 20.371], [4.942, 7.6, 23.241], [1.543, 2.569, 21.032], [3.186, 3.766, 22.761], [6.69, 6.484, 22.953], [10.194, 3.765, 22.764], [10.19, 5.015, 24.35], [3.189, 1.236, 22.956], [4.952, 1.19, 19.497], [4.938, 3.719, 24.712], [1.443, 8.965, 24.713], [4.618, 8.024, 17.333], [10.19, 6.484, 22.957], [10.145, 5.179, 19.085], [1.443, 3.718, 24.724], [1.44, 0.908, 24.774], [8.44, 0.911, 24.773], [8.693, 10.404, 19.975], [8.437, 6.163, 24.771], [6.698, 3.764, 22.764], [4.942, 0.909, 24.766], [6.644, 8.11, 15.394], [4.941, 2.35, 23.24], [6.698, 9.013, 22.758], [10.163, 3.76, 20.628], [1.44, 7.6, 23.238], [1.44, 6.161, 24.771], [8.441, 7.602, 23.239], [1.33, 6.508, 19.422], [5.002, 5.175, 17.265], [1.166, 8.376, 13.046], [10.231, 2.154, 19.309], [1.362, 10.352, 20.701], [10.191, 10.262, 24.344], [3.22, 9.139, 20.62], [4.979, 2.592, 21.114], [5.01, 7.835, 21.07], [3.192, 6.485, 22.957], [6.693, 10.265, 24.343], [10.193, 9.014, 22.757], [8.427, 2.665, 21.152], [8.513, 6.41, 19.578], [8.367, 7.979, 21.103], [1.44, 2.352, 23.248], [8.443, 2.354, 23.246], [3.19, 10.261, 24.343], [8.446, 3.719, 24.722], [8.445, 5.169, 21.074], [3.259, 10.478, 19.055], [3.19, 5.014, 24.348], [6.694, 1.236, 22.953], [8.248, 9.757, 17.336], [4.942, 6.162, 24.774], [8.444, 8.968, 24.714], [6.189, 9.321, 16.954], [3.19, 9.013, 22.756], [4.934, 10.373, 21.036], [2.36, 1.62, 14.532], [1.031, 4.898, 15.561], [10.107, 7.735, 19.27], [2.711, 5.069, 18.685], [4.5, 1.594, 15.033], [3.239, 7.467, 19.419], [8.903, 1.83, 17.152], [0.188, 0.014, 15.459], [2.947, 7.786, 16.465], [3.994, 3.685, 15.358], [2.677, 9.126, 15.461], [1.472, 5.085, 20.896], [7.633, 3.418, 17.456], [10.096, 9.036, 14.081], [3.339, 2.528, 19.126], [2.627, 4.313, 16.805], [0.885, 1.652, 15.476], [10.289, 2.76, 14.762], [6.99, 1.482, 12.275], [6.718, 7.492, 19.061], [0.338, 10.374, 18.235], [9.183, 0.456, 18.263], [9.926, 7.115, 15.083], [6.146, 10.069, 18.895], [9.947, 5.362, 14.987], [1.551, 2.298, 17.103]]}, "structure_after_r2SCAN": {"cell_angstrom": [10.5, 10.5, 30.0], "elements": "O Si Si Si O O O Si O O O O O O O Si O O Si Si O O Si O O Si O O Si O Si O Si O Si O O O Si O O O O O Si Si O O O Si O O O O Si O O Si O O O O O Si O Si O Si Si Si O O O O O Hf O Hf O O Hf Hf Hf Hf Hf O O O Hf O O O O Hf O Hf O O O O O O O O O O O O O Hf O Hf Hf O Hf Hf O O O O Hf Hf O O O Hf O O Hf O Hf Hf Hf O O O Hf O O O O Hf O O O O O O In O O O Mo O O O In In O In Mo O O O O Mo O O Mo O", "tags": "11101010011010101100010010001110100001111110111101101010100001010011101011112111111121212122222122121222122212212221111121112221112222112212212111111111111111111111111111", "positions_angstrom": [[8.97, 4.499, 16.055], [6.64, 9.404, 10.463], [1.842, 7.39, 11.882], [6.634, 8.382, 7.484], [6.562, 2.799, 15.7], [3.826, 2.789, 8.799], [8.07, 9.875, 11.037], [9.465, 2.589, 8.252], [0.504, 2.255, 7.788], [9.575, 4.907, 13.101], [1.203, 7.695, 10.407], [0.215, 10.23, 7.745], [6.09, 8.138, 11.257], [9.564, 5.928, 6.064], [5.525, 0.039, 10.654], [0.152, 10.073, 6.11], [0.742, 3.201, 11.515], [5.624, 3.32, 10.669], [8.408, 1.641, 5.815], [4.251, 2.934, 7.259], [5.741, 6.997, 7.486], [5.013, 0.227, 13.386], [5.97, 5.375, 7.407], [7.142, 5.053, 6.343], [7.636, 4.803, 11.276], [5.689, 0.572, 6.077], [8.088, 7.968, 6.941], [10.138, 7.206, 8.375], [0.004, 1.91, 10.873], [1.62, 5.762, 12.162], [6.259, 4.761, 10.446], [8.391, 1.663, 7.45], [4.077, 2.938, 10.401], [6.766, 9.087, 8.926], [2.854, 0.858, 6.123], [1.548, 0.157, 5.45], [4.211, 0.313, 5.407], [1.081, 1.01, 9.994], [0.102, 6.677, 9.813], [7.84, 6.779, 13.089], [5.2, 5.831, 11.022], [8.438, 10.009, 13.648], [3.043, 4.101, 10.789], [4.683, 4.481, 6.96], [8.618, 5.784, 12.07], [4.936, 7.202, 11.844], [5.231, 7.098, 13.426], [9.341, 2.381, 9.837], [3.076, 2.492, 6.198], [5.676, 4.178, 15.681], [0.77, 5.183, 9.773], [6.43, 4.784, 8.842], [9.411, 6.631, 10.951], [9.149, 4.119, 7.855], [6.606, 6.739, 14.176], [2.651, 0.53, 7.733], [3.422, 7.697, 11.706], [9.586, 7.378, 6.841], [9.504, 0.503, 5.416], [8.792, 3.213, 5.416], [6.974, 1.133, 5.226], [4.034, 1.779, 11.538], [6.045, 9.573, 6.571], [5.385, 0.93, 11.995], [5.433, 1.809, 7.113], [8.686, 4.574, 6.361], [9.738, 1.112, 12.044], [8.284, 0.394, 12.302], [1.537, 4.546, 11.072], [1.196, 0.878, 8.367], [6.39, 5.196, 14.658], [10.424, 8.464, 5.944], [6.889, 1.909, 18.86], [1.799, 6.948, 17.342], [1.755, 7.36, 20.964], [6.898, 8.498, 20.474], [10.552, 0.724, 22.813], [5.283, 5.987, 18.814], [5.5, 0.159, 16.574], [7.71, 4.359, 18.735], [3.562, 3.473, 20.435], [10.571, 8.635, 20.556], [1.987, 0.883, 19.123], [7.15, 3.253, 20.457], [7.052, 4.503, 24.201], [3.553, 5.965, 15.528], [5.303, 8.455, 24.566], [5.336, 4.556, 20.225], [5.303, 7.087, 23.095], [1.901, 2.068, 20.871], [3.547, 3.253, 22.615], [7.051, 5.971, 22.807], [10.555, 3.253, 22.618], [10.551, 4.502, 24.204], [3.549, 0.724, 22.81], [5.298, 0.694, 19.31], [5.298, 3.206, 24.566], [1.804, 8.452, 24.567], [4.973, 7.685, 17.258], [10.55, 5.972, 22.811], [10.539, 4.679, 18.958], [1.803, 3.205, 24.578], [1.8, 0.395, 24.628], [8.801, 0.398, 24.627], [9.112, 9.911, 19.771], [8.798, 5.65, 24.625], [7.058, 3.251, 22.618], [5.302, 0.396, 24.62], [6.965, 7.764, 15.346], [5.302, 1.837, 23.094], [7.059, 8.5, 22.612], [10.52, 3.266, 20.486], [1.801, 7.087, 23.092], [1.8, 5.648, 24.625], [8.802, 7.089, 23.093], [1.689, 6.033, 19.305], [5.527, 4.851, 17.148], [1.117, 8.23, 13.016], [10.564, 1.648, 19.178], [1.694, 9.857, 20.506], [10.551, 9.749, 24.198], [3.548, 8.686, 20.483], [5.345, 2.078, 20.953], [5.356, 7.318, 20.917], [3.553, 5.973, 22.811], [7.054, 9.752, 24.197], [10.554, 8.501, 22.611], [8.781, 2.15, 20.999], [8.878, 5.893, 19.447], [8.732, 7.482, 20.972], [1.801, 1.84, 23.102], [8.803, 1.841, 23.1], [3.55, 9.748, 24.197], [8.806, 3.207, 24.576], [8.825, 4.674, 20.96], [3.597, 10.001, 18.895], [3.55, 4.501, 24.202], [7.055, 0.723, 22.807], [8.566, 9.437, 17.145], [5.303, 5.649, 24.628], [8.805, 8.455, 24.568], [6.5, 9.024, 16.842], [3.551, 8.5, 22.61], [5.272, 9.866, 20.868], [2.637, 1.335, 14.495], [1.21, 4.777, 15.458], [10.458, 7.237, 19.14], [3.146, 4.656, 18.533], [4.806, 1.322, 15.041], [3.567, 7.052, 19.264], [9.28, 1.474, 16.987], [0.383, -0.222, 15.273], [3.274, 7.423, 16.443], [4.246, 3.402, 15.304], [2.988, 8.728, 15.407], [1.862, 4.586, 20.753], [7.879, 2.952, 17.245], [10.01, 8.816, 14.036], [3.688, 2.05, 18.966], [2.774, 4.012, 16.627], [1.117, 1.395, 15.35], [10.613, 2.58, 14.612], [6.983, 1.402, 12.298], [7.089, 6.966, 18.977], [0.737, 9.976, 17.95], [9.592, 0.073, 18.084], [9.945, 6.878, 15.039], [6.542, 9.571, 18.792], [10.092, 5.135, 14.888], [1.786, 2.032, 16.991]]}, "run_times": ["melt and quench of 2 cells with the learned potential PET-MAD, 64 runs (170 atoms): 1,964 to 9,350 s each on 4 vCPUs (AMD EPYC, Intel Xeon).", "r²SCAN relaxation, 128 runs (170 atoms): 116 to 1,309 s each on 16 vCPUs (AMD EPYC, Intel Xeon).", "HSE06 single point, 4 runs (170 atoms): 805 to 995 s each on 16 vCPUs (Intel Xeon)."]}